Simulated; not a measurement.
{"formula": "Rb2Hg3S4", "space_group": "Ibam", "property": "point defect", "of": {"defect": "S vacancy"}, "method": {"name": "HSE06 supercell at one k-point, with the atoms held where r²SCAN+rVV10 left them after a search in PBEsol, and corrected for its size", "program": "VASP 6.6.1, with our DFT code for the band gap and the permittivities, and pydefect 0.10.1 for the correction", "known_error": "Seven anion vacancies' levels were 0.5 eV from measured ones on average."}, "notes": ["Charges from +2 to 0 were calculated, in a supercell of 54 atoms whose images lie 11.3 Å apart. There, at one mean-value k-point, away from Γ, VASP relaxed eight defect structures with PBEsol, and then, with r²SCAN+rVV10, the best at each charge that the defect held. A relaxation stops, often at its first step in the second functional, once it is predicted to gain under 4 meV more in the first or 8 meV in the second, and that gain is counted. One that runs out of steps may have up to 50 meV left. The size correction (after Kumagai and Oba) uses a static permittivity of 9 to 28 by axis.", "VASP then ran HSE06 on three of the defect's structures and on the perfect cell, with the atoms held. Those are the states that were stable in r²SCAN or might become so, and the hybrid hasn't tested any other charge. The valence-band top is the perfect cell's highest level, moved by r²SCAN's step from its k-point to the true top, and the gap of 2.7 eV is HSE06's by our DFT code. These values leave out spin–orbit coupling, which hardly changes the ground state's gap.", "Only the nearest neighbours are listed, so longer bonds may be left out.", "The remaining notes are on the crystal's structure and ground state.", "The gap in r²SCAN+rVV10 is typically 20 to 30% too narrow, by our tests."], "caution": "Some of these results are doubtful; see the notes after them.", "values": {"host_band_gap_eV": 2.73, "stable_charges": null, "transition_levels": [{"charges": "+2/0", "above_valence_band_eV": 1.12, "below_conduction_band_eV": 1.6}]}, "structure": {"cell": {"a": 6.2, "b": 11.28, "c": 14.029}, "sites": [["Rb", "8j", 0.2379, 0.3797, 0], ["Hg", "4a", 0, 0, 0.25], ["Hg", "8g", 0, 0.3435, 0.25], ["S", "16k", 0.2256, 0.1316, 0.1354]], "relaxed_in": "r²SCAN+rVV10", "starting_structure": "a calculated one from the Open Quantum Materials Database"}, "ground_state": {"method": "r²SCAN+rVV10", "program": "our DFT code", "energy_above_hull_meV_per_atom": 0, "magnetic_order": "none"}, "notes_on_the_results": {"notes": ["The study in r²SCAN has these doubts. A separate search, for the crystal's doping limits, found this defect lower, with a formation energy at the valence-band top of 5.04 eV at a charge of −2. So which charges are stable isn't settled, nor is any level or energy that this undercuts. With the Fermi level at the conduction-band bottom, Hg on S's site and a distant vacancy of Hg together cost 1.4 eV less, so there this vacancy may turn into such a pair. The hybrid ran only on its structures, so a level beside a charge of −2 isn't settled here either.", "As the Fermi level rises through the gap, the defect's charge seems to go from +2 to 0. (+2/0) lies 1.12 eV above the valence-band top and 1.60 eV below the conduction-band bottom. It takes more than one electron at once (negative U), and there the charge +1 lies 0.44 eV higher. No negative state was found to be stable in the gap.", "Counting from the valence-band top, the study from r²SCAN+rVV10's energies, in the same gap, has (+2/0) at 0.96 eV.", "At a charge of +2, one Hg atom nearby moves 1.2 Å away from the site, and then has 3 S at 2.38 to 2.56 Å, while one other Hg atom moves 0.6 Å away from the site. At a charge of 0, its 2 nearest Hg (at first 2.36 to 2.60 Å away) move about 0.5 Å inwards.", "No run was made at a negative charge, since the search stops where PBEsol shows no level of the defect's own for more electrons, so such a state isn't ruled out.", "HSE06 often makes so wide a gap too narrow, by a few tenths of an eV or, in the widest, by over 2 eV, so levels may lie further from one edge or both than is given, and one just inside the true gap may be missed."]}, "run_times": {"this_property": ["Our DFT code, r²SCAN single point, 2 runs (18 atoms): 13 s (24 k-points) and 29 s (80 k-points) on 4 vCPUs (Intel Xeon).", "Our DFT code, r²SCAN single point with band energies, 2 runs (18 atoms, 24 k-points): 11 s (bands at 33 k-points) and 16 s (bands at 59 k-points) on 16 vCPUs (Intel Xeon).", "Our DFT code, r²SCAN single point with band energies (18 atoms, 45 k-points, bands at 4 k-points): 19 s on 4 vCPUs (Intel Xeon).", "Our DFT code, HSE06 single point with band energies (18 atoms, 24 k-points, bands at 2 k-points): 3.3 min on 16 vCPUs (Intel Xeon).", "Our DFT code, r²SCAN DFPT Γ-point phonons, permittivity and Born charges with their ground state (18 atoms, 45 k-points, further k-points of its own for the field's response): 2.4 min on 16 vCPUs (Intel Xeon).", "pydefect, finite-size charge corrections, 8 runs: 2 to 4 s each on 4 vCPUs, summing to 22 s.", "Its runs, timed or not, include those on the perfect crystal, and the semilocal search for the defect's structures."]}}